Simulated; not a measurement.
{"series": "A film of polar (Pca2₁) Hf₀.₅Zr₀.₅O₂ (001), 10 cation planes thick, at the polar bulk's lattice, between two like electrodes", "what_changes": "both electrodes", "about": "These values are gathered from the members' own records, and the series may have further members that aren't given here. A pair of members is compared in the methods that have both. The methods disagree on it if two put it in opposite orders, each by more than any stated margin, and it's otherwise too close to tell if one is within that margin. Signs are counted likewise. A percentage is null where the mean size is within the margin. Agreement between methods doesn't show that they're right.", "quantities": [{"quantity": "the electron barrier at the top electrode, with the polarisation pointing towards it, with HSE06's band edges, in eV", "methods_and_checks": ["Each is a shorted, periodic stack at 0 K, relaxed in r²SCAN+rVV10 in VASP from one domain, with interfaces that the learned potential PET-MAD proposed. The other methods are single points on that structure. The electrodes are strained onto the film, by amounts and in cells that can differ between members. An alloy is one ordered arrangement. A stack with an electrode of pure Fe, Co or Ni has collinear spin, and any other has no spin, even if it's magnetic. A barrier is the distance from the Fermi level to the film's band edge, extrapolated to its outermost cations along the straight line of the electrostatic potential at its middle's atoms, whose slope is the field. In a polar (001) fluorite that line is fitted with a tail from each face, which falls to 31% a plane, so its field is the one that the middle would have without the faces' distortions. The values with HSE06's edges are r²SCAN+rVV10's, moved by HSE06's shift of the edge in the film's bulk, so for one bulk their changes are r²SCAN+rVV10's own. These ideal interfaces miss our marks against measured ones, which are rough, oxidised and full of defects. Our 52 barriers with HSE06's edges are a mean of 0.6 eV (28%) off, counting three that we couldn't calculate as wholly wrong, and their changes between electrodes 0.47 eV (94%), with 71% of signs right. In GaN the Fermi level always came out too near the valence band, by up to 1.2 eV. In our own tests, HSE06 in the whole stack differed from its edges alone by a mean of 0.15 eV, and by up to 0.7 (25%). An electrode twice as thick moved two stacks' barriers by up to 0.07 eV (3%), and Quantum ESPRESSO matched VASP's PBEsol barriers to a mean of 0.01 eV (under 1%). Faces of nearly the same energy can have very different barriers, and the search can miss a lower one. Between HfO₂, Hf₀.₅Zr₀.₅O₂ and ZrO₂ on one electrode, beyond the usual shift between those films, 30% of the barriers differed by over 0.25 eV (14% of their mean), and the worst by 2.5 eV, which can reverse the change on switching. So such a difference may come from the face that was found, and not from the film or electrode."], "members": [{"member": "Mo(110)", "note": "Its cell has 79 Å², with an electrode strained by up to 3%. The film is reconstructed at the face that the polarisation points towards, which can move a barrier by several tenths of an eV.", "HSE06's edges on r²SCAN+rVV10's line-up": 1.92}, {"member": "N-ended TiN(111)", "note": "Its cell has 79 Å², with an electrode strained by up to 1%. The film is reconstructed at the face that the polarisation points towards, which can move a barrier by several tenths of an eV. It has doubts on a distorted electrode.", "HSE06's edges on r²SCAN+rVV10's line-up": 4.69}, {"member": "Ni(001)", "note": "Its cell has 53 Å², with an electrode strained by up to 3%.", "HSE06's edges on r²SCAN+rVV10's line-up": 2.83}, {"member": "O-ended IrO₂(100)", "note": "Its cell has 79 Å², with an electrode strained by up to 5%. The film is reconstructed at both faces, which can move a barrier by several tenths of an eV.", "HSE06's edges on r²SCAN+rVV10's line-up": 2.04}, {"member": "O-ended RuO₂(100)", "note": "Its cell has 79 Å², with an electrode strained by up to 4%. The film is reconstructed at both faces, which can move a barrier by several tenths of an eV. It has doubts on spin.", "HSE06's edges on r²SCAN+rVV10's line-up": 2.38}, {"member": "RuAl(110)", "note": "Its cell has 79 Å², with an electrode strained by up to 3%. The film is reconstructed at the face that the polarisation points towards, which can move a barrier by several tenths of an eV.", "HSE06's edges on r²SCAN+rVV10's line-up": 2.11}, {"member": "Si-ended CoSi₂(001)", "note": "Its cell has 26 Å², with an electrode strained by up to 5%.", "HSE06's edges on r²SCAN+rVV10's line-up": 1.97}, {"member": "Ta-ended TaN(111)", "note": "Its cell has 79 Å², with an electrode strained by up to 3%. It has doubts on a distorted electrode.", "HSE06's edges on r²SCAN+rVV10's line-up": 2.25}, {"member": "Ti-ended TiN(111)", "note": "Its cell has 79 Å², with an electrode strained by up to 1%. The film is reconstructed at the face that the polarisation points towards, which can move a barrier by several tenths of an eV. It has doubts on spin.", "HSE06's edges on r²SCAN+rVV10's line-up": 0.83}, {"member": "W(110)", "note": "Its cell has 79 Å², with an electrode strained by up to 2%.", "HSE06's edges on r²SCAN+rVV10's line-up": 2.42}]}, {"quantity": "the electron barrier at the top electrode, with the polarisation pointing towards it, in eV", "methods_and_checks": ["Each is a shorted, periodic stack at 0 K, relaxed in r²SCAN+rVV10 in VASP from one domain, with interfaces that the learned potential PET-MAD proposed. The other methods are single points on that structure. The electrodes are strained onto the film, by amounts and in cells that can differ between members. An alloy is one ordered arrangement. A stack with an electrode of pure Fe, Co or Ni has collinear spin, and any other has no spin, even if it's magnetic. A barrier is the distance from the Fermi level to the film's band edge, extrapolated to its outermost cations along the straight line of the electrostatic potential at its middle's atoms, whose slope is the field. In a polar (001) fluorite that line is fitted with a tail from each face, which falls to 31% a plane, so its field is the one that the middle would have without the faces' distortions. These ideal interfaces miss our marks against measured ones, which are rough, oxidised and full of defects. Our 52 barriers with HSE06's edges are a mean of 0.6 eV (28%) off, counting three that we couldn't calculate as wholly wrong, and their changes between electrodes 0.47 eV (94%), with 71% of signs right. In GaN the Fermi level always came out too near the valence band, by up to 1.2 eV. In our own tests, HSE06 in the whole stack differed from its edges alone by a mean of 0.15 eV, and by up to 0.7 (25%). An electrode twice as thick moved two stacks' barriers by up to 0.07 eV (3%), and Quantum ESPRESSO matched VASP's PBEsol barriers to a mean of 0.01 eV (under 1%). Faces of nearly the same energy can have very different barriers, and the search can miss a lower one. Between HfO₂, Hf₀.₅Zr₀.₅O₂ and ZrO₂ on one electrode, beyond the usual shift between those films, 30% of the barriers differed by over 0.25 eV (14% of their mean), and the worst by 2.5 eV, which can reverse the change on switching. So such a difference may come from the face that was found, and not from the film or electrode."], "members": [{"member": "Mo(110)", "note": "Its cell has 79 Å², with an electrode strained by up to 3%. The film is reconstructed at the face that the polarisation points towards, which can move a barrier by several tenths of an eV.", "r²SCAN+rVV10": 1.49, "PBEsol": 1.26, "LDA": 1.21, "RPBE": 1.32, "TASK": 1.81}, {"member": "N-ended TiN(111)", "note": "Its cell has 79 Å², with an electrode strained by up to 1%. The film is reconstructed at the face that the polarisation points towards, which can move a barrier by several tenths of an eV. It has doubts on a distorted electrode.", "r²SCAN+rVV10": 4.27, "PBEsol": 3.85, "LDA": 3.81, "RPBE": 3.92}, {"member": "Ni(001)", "note": "Its cell has 53 Å², with an electrode strained by up to 3%.", "r²SCAN+rVV10": 2.41, "PBEsol": 2.18, "LDA": 2.14, "RPBE": 2.23}, {"member": "O-ended IrO₂(100)", "note": "Its cell has 79 Å², with an electrode strained by up to 5%. The film is reconstructed at both faces, which can move a barrier by several tenths of an eV.", "r²SCAN+rVV10": 1.62, "PBEsol": 1.27, "LDA": 1.21, "RPBE": 1.36, "TASK": 2.06}, {"member": "O-ended RuO₂(100)", "note": "Its cell has 79 Å², with an electrode strained by up to 4%. The film is reconstructed at both faces, which can move a barrier by several tenths of an eV. It has doubts on spin.", "r²SCAN+rVV10": 1.96, "PBEsol": 1.63, "LDA": 1.57, "RPBE": 1.73, "TASK": 2.37}, {"member": "RuAl(110)", "note": "Its cell has 79 Å², with an electrode strained by up to 3%. The film is reconstructed at the face that the polarisation points towards, which can move a barrier by several tenths of an eV.", "r²SCAN+rVV10": 1.69, "PBEsol": 1.42, "LDA": 1.39, "RPBE": 1.51, "TASK": 2.04}, {"member": "Si-ended CoSi₂(001)", "note": "Its cell has 26 Å², with an electrode strained by up to 5%.", "r²SCAN+rVV10": 1.55, "PBEsol": 1.3, "LDA": 1.25, "RPBE": 1.38, "TASK": 1.92}, {"member": "Ta-ended TaN(111)", "note": "Its cell has 79 Å², with an electrode strained by up to 3%. It has doubts on a distorted electrode.", "r²SCAN+rVV10": 1.83, "PBEsol": 1.56, "LDA": 1.52, "RPBE": 1.64, "TASK": 2.18}, {"member": "Ti-ended TiN(111)", "note": "Its cell has 79 Å², with an electrode strained by up to 1%. The film is reconstructed at the face that the polarisation points towards, which can move a barrier by several tenths of an eV. It has doubts on spin.", "r²SCAN+rVV10": 0.41, "PBEsol": 0.33, "LDA": 0.33, "RPBE": 0.35, "TASK": 0.5}, {"member": "W(110)", "note": "Its cell has 79 Å², with an electrode strained by up to 2%.", "r²SCAN+rVV10": 2.0, "PBEsol": 1.7, "LDA": 1.64, "RPBE": 1.78, "TASK": 2.35}], "agreement": {"margin": 0.05, "all methods": {"on_each_member's_sign": {"agree": 10, "disagree": 0}, "on_each_pair's_order": {"agree": 39, "disagree": 0, "too_close_to_tell": 6}}, "PBEsol against r²SCAN+rVV10": {"on_each_member's_sign": {"agree": 10, "disagree": 0}, "on_each_pair's_order": {"agree": 41, "disagree": 0, "too_close_to_tell": 4}, "mean_difference": -0.273, "mean_absolute_difference_as_percent_of_the_mean_size": 14.2, "mean_absolute_difference_in_changes_between_members_as_percent_of_their_mean_size": 10.2}, "LDA against r²SCAN+rVV10": {"on_each_member's_sign": {"agree": 10, "disagree": 0}, "on_each_pair's_order": {"agree": 40, "disagree": 0, "too_close_to_tell": 5}, "mean_difference": -0.316, "mean_absolute_difference_as_percent_of_the_mean_size": 16.4, "mean_absolute_difference_in_changes_between_members_as_percent_of_their_mean_size": 11.5}, "RPBE against r²SCAN+rVV10": {"on_each_member's_sign": {"agree": 10, "disagree": 0}, "on_each_pair's_order": {"agree": 42, "disagree": 0, "too_close_to_tell": 3}, "mean_difference": -0.201, "mean_absolute_difference_as_percent_of_the_mean_size": 10.5, "mean_absolute_difference_in_changes_between_members_as_percent_of_their_mean_size": 8.2}, "TASK against r²SCAN+rVV10": {"on_each_member's_sign": {"agree": 8, "disagree": 0}, "on_each_pair's_order": {"agree": 26, "disagree": 0, "too_close_to_tell": 2}, "mean_difference": 0.335, "mean_absolute_difference_as_percent_of_the_mean_size": 21.4, "mean_absolute_difference_in_changes_between_members_as_percent_of_their_mean_size": 20.6}}}, {"quantity": "the electron barrier at the top electrode, with the polarisation pointing away from it, with HSE06's band edges, in eV", "methods_and_checks": ["Each is a shorted, periodic stack at 0 K, relaxed in r²SCAN+rVV10 in VASP from one domain, with interfaces that the learned potential PET-MAD proposed. The other methods are single points on that structure. The electrodes are strained onto the film, by amounts and in cells that can differ between members. An alloy is one ordered arrangement. A stack with an electrode of pure Fe, Co or Ni has collinear spin, and any other has no spin, even if it's magnetic. A barrier is the distance from the Fermi level to the film's band edge, extrapolated to its outermost cations along the straight line of the electrostatic potential at its middle's atoms, whose slope is the field. In a polar (001) fluorite that line is fitted with a tail from each face, which falls to 31% a plane, so its field is the one that the middle would have without the faces' distortions. The values with HSE06's edges are r²SCAN+rVV10's, moved by HSE06's shift of the edge in the film's bulk, so for one bulk their changes are r²SCAN+rVV10's own. These ideal interfaces miss our marks against measured ones, which are rough, oxidised and full of defects. Our 52 barriers with HSE06's edges are a mean of 0.6 eV (28%) off, counting three that we couldn't calculate as wholly wrong, and their changes between electrodes 0.47 eV (94%), with 71% of signs right. In GaN the Fermi level always came out too near the valence band, by up to 1.2 eV. In our own tests, HSE06 in the whole stack differed from its edges alone by a mean of 0.15 eV, and by up to 0.7 (25%). An electrode twice as thick moved two stacks' barriers by up to 0.07 eV (3%), and Quantum ESPRESSO matched VASP's PBEsol barriers to a mean of 0.01 eV (under 1%). Faces of nearly the same energy can have very different barriers, and the search can miss a lower one. Between HfO₂, Hf₀.₅Zr₀.₅O₂ and ZrO₂ on one electrode, beyond the usual shift between those films, 30% of the barriers differed by over 0.25 eV (14% of their mean), and the worst by 2.5 eV, which can reverse the change on switching. So such a difference may come from the face that was found, and not from the film or electrode."], "members": [{"member": "Mo(110)", "note": "Its cell has 79 Å², with an electrode strained by up to 3%. The film is reconstructed at the face that the polarisation points towards, which can move a barrier by several tenths of an eV.", "HSE06's edges on r²SCAN+rVV10's line-up": 2.04}, {"member": "N-ended TiN(111)", "note": "Its cell has 79 Å², with an electrode strained by up to 1%. The film is reconstructed at the face that the polarisation points towards, which can move a barrier by several tenths of an eV. It has doubts on a distorted electrode.", "HSE06's edges on r²SCAN+rVV10's line-up": 3.04}, {"member": "Ni(001)", "note": "Its cell has 53 Å², with an electrode strained by up to 3%.", "HSE06's edges on r²SCAN+rVV10's line-up": 2.36}, {"member": "O-ended IrO₂(100)", "note": "Its cell has 79 Å², with an electrode strained by up to 5%. The film is reconstructed at both faces, which can move a barrier by several tenths of an eV.", "HSE06's edges on r²SCAN+rVV10's line-up": 4.1}, {"member": "O-ended RuO₂(100)", "note": "Its cell has 79 Å², with an electrode strained by up to 4%. The film is reconstructed at both faces, which can move a barrier by several tenths of an eV. It has doubts on spin.", "HSE06's edges on r²SCAN+rVV10's line-up": 4.01}, {"member": "RuAl(110)", "note": "Its cell has 79 Å², with an electrode strained by up to 3%. The film is reconstructed at the face that the polarisation points towards, which can move a barrier by several tenths of an eV.", "HSE06's edges on r²SCAN+rVV10's line-up": 2.07}, {"member": "Si-ended CoSi₂(001)", "note": "Its cell has 26 Å², with an electrode strained by up to 5%.", "HSE06's edges on r²SCAN+rVV10's line-up": 1.96}, {"member": "Ta-ended TaN(111)", "note": "Its cell has 79 Å², with an electrode strained by up to 3%. It has doubts on a distorted electrode.", "HSE06's edges on r²SCAN+rVV10's line-up": 1.46}, {"member": "Ti-ended TiN(111)", "note": "Its cell has 79 Å², with an electrode strained by up to 1%. The film is reconstructed at the face that the polarisation points towards, which can move a barrier by several tenths of an eV. It has doubts on spin.", "HSE06's edges on r²SCAN+rVV10's line-up": 1.31}, {"member": "W(110)", "note": "Its cell has 79 Å², with an electrode strained by up to 2%.", "HSE06's edges on r²SCAN+rVV10's line-up": 1.93}]}, {"quantity": "the electron barrier at the top electrode, with the polarisation pointing away from it, in eV", "methods_and_checks": ["Each is a shorted, periodic stack at 0 K, relaxed in r²SCAN+rVV10 in VASP from one domain, with interfaces that the learned potential PET-MAD proposed. The other methods are single points on that structure. The electrodes are strained onto the film, by amounts and in cells that can differ between members. An alloy is one ordered arrangement. A stack with an electrode of pure Fe, Co or Ni has collinear spin, and any other has no spin, even if it's magnetic. A barrier is the distance from the Fermi level to the film's band edge, extrapolated to its outermost cations along the straight line of the electrostatic potential at its middle's atoms, whose slope is the field. In a polar (001) fluorite that line is fitted with a tail from each face, which falls to 31% a plane, so its field is the one that the middle would have without the faces' distortions. These ideal interfaces miss our marks against measured ones, which are rough, oxidised and full of defects. Our 52 barriers with HSE06's edges are a mean of 0.6 eV (28%) off, counting three that we couldn't calculate as wholly wrong, and their changes between electrodes 0.47 eV (94%), with 71% of signs right. In GaN the Fermi level always came out too near the valence band, by up to 1.2 eV. In our own tests, HSE06 in the whole stack differed from its edges alone by a mean of 0.15 eV, and by up to 0.7 (25%). An electrode twice as thick moved two stacks' barriers by up to 0.07 eV (3%), and Quantum ESPRESSO matched VASP's PBEsol barriers to a mean of 0.01 eV (under 1%). Faces of nearly the same energy can have very different barriers, and the search can miss a lower one. Between HfO₂, Hf₀.₅Zr₀.₅O₂ and ZrO₂ on one electrode, beyond the usual shift between those films, 30% of the barriers differed by over 0.25 eV (14% of their mean), and the worst by 2.5 eV, which can reverse the change on switching. So such a difference may come from the face that was found, and not from the film or electrode."], "members": [{"member": "Mo(110)", "note": "Its cell has 79 Å², with an electrode strained by up to 3%. The film is reconstructed at the face that the polarisation points towards, which can move a barrier by several tenths of an eV.", "r²SCAN+rVV10": 1.61, "PBEsol": 1.37, "LDA": 1.32, "RPBE": 1.43, "TASK": 1.93}, {"member": "N-ended TiN(111)", "note": "Its cell has 79 Å², with an electrode strained by up to 1%. The film is reconstructed at the face that the polarisation points towards, which can move a barrier by several tenths of an eV. It has doubts on a distorted electrode.", "r²SCAN+rVV10": 2.61, "PBEsol": 2.29, "LDA": 2.28, "RPBE": 2.35}, {"member": "Ni(001)", "note": "Its cell has 53 Å², with an electrode strained by up to 3%.", "r²SCAN+rVV10": 1.94, "PBEsol": 1.72, "LDA": 1.69, "RPBE": 1.76}, {"member": "O-ended IrO₂(100)", "note": "Its cell has 79 Å², with an electrode strained by up to 5%. The film is reconstructed at both faces, which can move a barrier by several tenths of an eV.", "r²SCAN+rVV10": 3.68, "PBEsol": 3.15, "LDA": 3.11, "RPBE": 3.26, "TASK": 4.27}, {"member": "O-ended RuO₂(100)", "note": "Its cell has 79 Å², with an electrode strained by up to 4%. The film is reconstructed at both faces, which can move a barrier by several tenths of an eV. It has doubts on spin.", "r²SCAN+rVV10": 3.59, "PBEsol": 3.1, "LDA": 3.05, "RPBE": 3.21, "TASK": 4.15}, {"member": "RuAl(110)", "note": "Its cell has 79 Å², with an electrode strained by up to 3%. The film is reconstructed at the face that the polarisation points towards, which can move a barrier by several tenths of an eV.", "r²SCAN+rVV10": 1.65, "PBEsol": 1.38, "LDA": 1.34, "RPBE": 1.45, "TASK": 1.99}, {"member": "Si-ended CoSi₂(001)", "note": "Its cell has 26 Å², with an electrode strained by up to 5%.", "r²SCAN+rVV10": 1.54, "PBEsol": 1.27, "LDA": 1.21, "RPBE": 1.36, "TASK": 1.87}, {"member": "Ta-ended TaN(111)", "note": "Its cell has 79 Å², with an electrode strained by up to 3%. It has doubts on a distorted electrode.", "r²SCAN+rVV10": 1.04, "PBEsol": 0.85, "LDA": 0.81, "RPBE": 0.9, "TASK": 1.29}, {"member": "Ti-ended TiN(111)", "note": "Its cell has 79 Å², with an electrode strained by up to 1%. The film is reconstructed at the face that the polarisation points towards, which can move a barrier by several tenths of an eV. It has doubts on spin.", "r²SCAN+rVV10": 0.89, "PBEsol": 0.75, "LDA": 0.71, "RPBE": 0.78, "TASK": 1.12}, {"member": "W(110)", "note": "Its cell has 79 Å², with an electrode strained by up to 2%.", "r²SCAN+rVV10": 1.51, "PBEsol": 1.26, "LDA": 1.2, "RPBE": 1.32, "TASK": 1.82}], "agreement": {"margin": 0.05, "all methods": {"on_each_member's_sign": {"agree": 10, "disagree": 0}, "on_each_pair's_order": {"agree": 42, "disagree": 0, "too_close_to_tell": 3}}, "PBEsol against r²SCAN+rVV10": {"on_each_member's_sign": {"agree": 10, "disagree": 0}, "on_each_pair's_order": {"agree": 42, "disagree": 0, "too_close_to_tell": 3}, "mean_difference": -0.292, "mean_absolute_difference_as_percent_of_the_mean_size": 14.6, "mean_absolute_difference_in_changes_between_members_as_percent_of_their_mean_size": 12.5}, "LDA against r²SCAN+rVV10": {"on_each_member's_sign": {"agree": 10, "disagree": 0}, "on_each_pair's_order": {"agree": 43, "disagree": 0, "too_close_to_tell": 2}, "mean_difference": -0.334, "mean_absolute_difference_as_percent_of_the_mean_size": 16.7, "mean_absolute_difference_in_changes_between_members_as_percent_of_their_mean_size": 12.5}, "RPBE against r²SCAN+rVV10": {"on_each_member's_sign": {"agree": 10, "disagree": 0}, "on_each_pair's_order": {"agree": 42, "disagree": 0, "too_close_to_tell": 3}, "mean_difference": -0.224, "mean_absolute_difference_as_percent_of_the_mean_size": 11.2, "mean_absolute_difference_in_changes_between_members_as_percent_of_their_mean_size": 9.9}, "TASK against r²SCAN+rVV10": {"on_each_member's_sign": {"agree": 8, "disagree": 0}, "on_each_pair's_order": {"agree": 26, "disagree": 0, "too_close_to_tell": 2}, "mean_difference": 0.366, "mean_absolute_difference_as_percent_of_the_mean_size": 18.9, "mean_absolute_difference_in_changes_between_members_as_percent_of_their_mean_size": 12.7}}}, {"quantity": "the upward polarisation in the film's middle, as a share of the bulk's at the same strain, after relaxing from the upward state", "methods_and_checks": ["Each is a shorted, periodic stack at 0 K, relaxed in r²SCAN+rVV10 in VASP from one domain, with interfaces that the learned potential PET-MAD proposed. The other methods are single points on that structure. The electrodes are strained onto the film, by amounts and in cells that can differ between members. An alloy is one ordered arrangement. A stack with an electrode of pure Fe, Co or Ni has collinear spin, and any other has no spin, even if it's magnetic. The barriers' changes on switching also miss our mark. Eight are a mean of 0.7 eV (130%) from measured ones, which is worse than guessing no change. SrRuO₃'s screening length on BaTiO₃ is 2.1 and 3.4 times two measured ones. An electrode twice as thick moved two stacks' changes by 0.05 eV (14 and 10%). Faces of nearly the same energy can have very different barriers, and the search can miss a lower one. Between HfO₂, Hf₀.₅Zr₀.₅O₂ and ZrO₂ on one electrode, beyond the usual shift between those films, 30% of the barriers differed by over 0.25 eV (14% of their mean), and the worst by 2.5 eV, which can reverse the change on switching. So such a difference may come from the face that was found, and not from the film or electrode."], "members": [{"member": "Mo(110)", "note": "Its cell has 79 Å², with an electrode strained by up to 3%. The film is reconstructed at the face that the polarisation points towards, which can move a barrier by several tenths of an eV.", "r²SCAN+rVV10": 0.98}, {"member": "N-ended TiN(111)", "note": "Its cell has 79 Å², with an electrode strained by up to 1%. The film is reconstructed at the face that the polarisation points towards, which can move a barrier by several tenths of an eV. It has doubts on a distorted electrode.", "r²SCAN+rVV10": 1.22}, {"member": "Ni(001)", "note": "Its cell has 53 Å², with an electrode strained by up to 3%.", "r²SCAN+rVV10": 1.06}, {"member": "O-ended IrO₂(100)", "note": "Its cell has 79 Å², with an electrode strained by up to 5%. The film is reconstructed at both faces, which can move a barrier by several tenths of an eV.", "r²SCAN+rVV10": 0.68}, {"member": "O-ended RuO₂(100)", "note": "Its cell has 79 Å², with an electrode strained by up to 4%. The film is reconstructed at both faces, which can move a barrier by several tenths of an eV. It has doubts on spin.", "r²SCAN+rVV10": 0.76}, {"member": "RuAl(110)", "note": "Its cell has 79 Å², with an electrode strained by up to 3%. The film is reconstructed at the face that the polarisation points towards, which can move a barrier by several tenths of an eV.", "r²SCAN+rVV10": 1.0}, {"member": "Si-ended CoSi₂(001)", "note": "Its cell has 26 Å², with an electrode strained by up to 5%.", "r²SCAN+rVV10": 1.01}, {"member": "Ta-ended TaN(111)", "note": "Its cell has 79 Å², with an electrode strained by up to 3%. It has doubts on a distorted electrode.", "r²SCAN+rVV10": 1.1}, {"member": "Ti-ended TiN(111)", "note": "Its cell has 79 Å², with an electrode strained by up to 1%. The film is reconstructed at the face that the polarisation points towards, which can move a barrier by several tenths of an eV. It has doubts on spin.", "r²SCAN+rVV10": 0.93}, {"member": "W(110)", "note": "Its cell has 79 Å², with an electrode strained by up to 2%.", "r²SCAN+rVV10": 1.05}]}, {"quantity": "the top electrode's electron barrier with the polarisation pointing away from it, less that with it pointing towards it, in eV", "methods_and_checks": ["Each is a shorted, periodic stack at 0 K, relaxed in r²SCAN+rVV10 in VASP from one domain, with interfaces that the learned potential PET-MAD proposed. The other methods are single points on that structure. The electrodes are strained onto the film, by amounts and in cells that can differ between members. An alloy is one ordered arrangement. A stack with an electrode of pure Fe, Co or Ni has collinear spin, and any other has no spin, even if it's magnetic. A barrier is the distance from the Fermi level to the film's band edge, extrapolated to its outermost cations along the straight line of the electrostatic potential at its middle's atoms, whose slope is the field. In a polar (001) fluorite that line is fitted with a tail from each face, which falls to 31% a plane, so its field is the one that the middle would have without the faces' distortions. A cubic electrode on a perovskite starts from one registry in both polarities, and otherwise each polarity has its own lowest interfaces. A change in their bonding can outweigh the imperfect screening, and reverse the sign. The barriers' changes on switching also miss our mark. Eight are a mean of 0.7 eV (130%) from measured ones, which is worse than guessing no change. SrRuO₃'s screening length on BaTiO₃ is 2.1 and 3.4 times two measured ones. An electrode twice as thick moved two stacks' changes by 0.05 eV (14 and 10%). Faces of nearly the same energy can have very different barriers, and the search can miss a lower one. Between HfO₂, Hf₀.₅Zr₀.₅O₂ and ZrO₂ on one electrode, beyond the usual shift between those films, 30% of the barriers differed by over 0.25 eV (14% of their mean), and the worst by 2.5 eV, which can reverse the change on switching. So such a difference may come from the face that was found, and not from the film or electrode."], "members": [{"member": "Mo(110)", "note": "Its cell has 79 Å², with an electrode strained by up to 3%. The film is reconstructed at the face that the polarisation points towards, which can move a barrier by several tenths of an eV.", "r²SCAN+rVV10": 0.12, "PBEsol": 0.11, "LDA": 0.11, "RPBE": 0.11, "TASK": 0.12}, {"member": "N-ended TiN(111)", "note": "Its cell has 79 Å², with an electrode strained by up to 1%. The film is reconstructed at the face that the polarisation points towards, which can move a barrier by several tenths of an eV. It has doubts on a distorted electrode.", "r²SCAN+rVV10": -1.65, "PBEsol": -1.55, "LDA": -1.52, "RPBE": -1.57}, {"member": "Ni(001)", "note": "Its cell has 53 Å², with an electrode strained by up to 3%.", "r²SCAN+rVV10": -0.48, "PBEsol": -0.46, "LDA": -0.45, "RPBE": -0.47}, {"member": "O-ended IrO₂(100)", "note": "Its cell has 79 Å², with an electrode strained by up to 5%. The film is reconstructed at both faces, which can move a barrier by several tenths of an eV.", "r²SCAN+rVV10": 2.06, "PBEsol": 1.89, "LDA": 1.9, "RPBE": 1.9, "TASK": 2.21}, {"member": "O-ended RuO₂(100)", "note": "Its cell has 79 Å², with an electrode strained by up to 4%. The film is reconstructed at both faces, which can move a barrier by several tenths of an eV. It has doubts on spin.", "r²SCAN+rVV10": 1.63, "PBEsol": 1.47, "LDA": 1.48, "RPBE": 1.48, "TASK": 1.78}, {"member": "RuAl(110)", "note": "Its cell has 79 Å², with an electrode strained by up to 3%. The film is reconstructed at the face that the polarisation points towards, which can move a barrier by several tenths of an eV.", "r²SCAN+rVV10": -0.04, "PBEsol": -0.04, "LDA": -0.05, "RPBE": -0.06, "TASK": -0.05}, {"member": "Si-ended CoSi₂(001)", "note": "Its cell has 26 Å², with an electrode strained by up to 5%.", "r²SCAN+rVV10": -0.01, "PBEsol": -0.03, "LDA": -0.04, "RPBE": -0.02, "TASK": -0.05}, {"member": "Ta-ended TaN(111)", "note": "Its cell has 79 Å², with an electrode strained by up to 3%. It has doubts on a distorted electrode.", "r²SCAN+rVV10": -0.79, "PBEsol": -0.71, "LDA": -0.71, "RPBE": -0.74, "TASK": -0.89}, {"member": "Ti-ended TiN(111)", "note": "Its cell has 79 Å², with an electrode strained by up to 1%. The film is reconstructed at the face that the polarisation points towards, which can move a barrier by several tenths of an eV. It has doubts on spin.", "r²SCAN+rVV10": 0.48, "PBEsol": 0.42, "LDA": 0.37, "RPBE": 0.43, "TASK": 0.61}, {"member": "W(110)", "note": "Its cell has 79 Å², with an electrode strained by up to 2%.", "r²SCAN+rVV10": -0.49, "PBEsol": -0.45, "LDA": -0.44, "RPBE": -0.46, "TASK": -0.53}], "agreement": {"margin": 0.05, "all methods": {"on_each_member's_sign": {"agree": 8, "disagree": 0, "too_close_to_tell": 2}, "on_each_pair's_order": {"agree": 43, "disagree": 0, "too_close_to_tell": 2}}, "PBEsol against r²SCAN+rVV10": {"on_each_member's_sign": {"agree": 8, "disagree": 0, "too_close_to_tell": 2}, "on_each_pair's_order": {"agree": 43, "disagree": 0, "too_close_to_tell": 2}, "mean_difference": -0.018, "mean_absolute_difference_as_percent_of_the_mean_size": 8.5, "mean_absolute_difference_in_changes_between_members_as_percent_of_their_mean_size": 8.3}, "LDA against r²SCAN+rVV10": {"on_each_member's_sign": {"agree": 8, "disagree": 0, "too_close_to_tell": 2}, "on_each_pair's_order": {"agree": 43, "disagree": 0, "too_close_to_tell": 2}, "mean_difference": -0.018, "mean_absolute_difference_as_percent_of_the_mean_size": 9.8, "mean_absolute_difference_in_changes_between_members_as_percent_of_their_mean_size": 9.1}, "RPBE against r²SCAN+rVV10": {"on_each_member's_sign": {"agree": 8, "disagree": 0, "too_close_to_tell": 2}, "on_each_pair's_order": {"agree": 43, "disagree": 0, "too_close_to_tell": 2}, "mean_difference": -0.023, "mean_absolute_difference_as_percent_of_the_mean_size": 7.4, "mean_absolute_difference_in_changes_between_members_as_percent_of_their_mean_size": 7.1}, "TASK against r²SCAN+rVV10": {"on_each_member's_sign": {"agree": 6, "disagree": 0, "too_close_to_tell": 2}, "on_each_pair's_order": {"agree": 27, "disagree": 0, "too_close_to_tell": 1}, "mean_difference": 0.03, "mean_absolute_difference_as_percent_of_the_mean_size": 11.0, "mean_absolute_difference_in_changes_between_members_as_percent_of_their_mean_size": 10.0}}}, {"quantity": "the top electrode's effective screening length, in Å", "methods_and_checks": ["Each is a shorted, periodic stack at 0 K, relaxed in r²SCAN+rVV10 in VASP from one domain, with interfaces that the learned potential PET-MAD proposed. The other methods are single points on that structure. The electrodes are strained onto the film, by amounts and in cells that can differ between members. An alloy is one ordered arrangement. A stack with an electrode of pure Fe, Co or Ni has collinear spin, and any other has no spin, even if it's magnetic. A barrier is the distance from the Fermi level to the film's band edge, extrapolated to its outermost cations along the straight line of the electrostatic potential at its middle's atoms, whose slope is the field. In a polar (001) fluorite that line is fitted with a tail from each face, which falls to 31% a plane, so its field is the one that the middle would have without the faces' distortions. The effective screening length is ε₀ times the barrier's change on switching, over the displacement field's. A cubic electrode on a perovskite starts from one registry in both polarities, and otherwise each polarity has its own lowest interfaces. A change in their bonding can outweigh the imperfect screening, and reverse the sign. The barriers' changes on switching also miss our mark. Eight are a mean of 0.7 eV (130%) from measured ones, which is worse than guessing no change. SrRuO₃'s screening length on BaTiO₃ is 2.1 and 3.4 times two measured ones. An electrode twice as thick moved two stacks' changes by 0.05 eV (14 and 10%). Faces of nearly the same energy can have very different barriers, and the search can miss a lower one. Between HfO₂, Hf₀.₅Zr₀.₅O₂ and ZrO₂ on one electrode, beyond the usual shift between those films, 30% of the barriers differed by over 0.25 eV (14% of their mean), and the worst by 2.5 eV, which can reverse the change on switching. So such a difference may come from the face that was found, and not from the film or electrode."], "members": [{"member": "Mo(110)", "note": "Its cell has 79 Å², with an electrode strained by up to 3%. The film is reconstructed at the face that the polarisation points towards, which can move a barrier by several tenths of an eV.", "r²SCAN+rVV10": 0.01}, {"member": "N-ended TiN(111)", "note": "Its cell has 79 Å², with an electrode strained by up to 1%. The film is reconstructed at the face that the polarisation points towards, which can move a barrier by several tenths of an eV. It has doubts on a distorted electrode.", "r²SCAN+rVV10": -0.104}, {"member": "Ni(001)", "note": "Its cell has 53 Å², with an electrode strained by up to 3%.", "r²SCAN+rVV10": -0.036}, {"member": "O-ended IrO₂(100)", "note": "Its cell has 79 Å², with an electrode strained by up to 5%. The film is reconstructed at both faces, which can move a barrier by several tenths of an eV.", "r²SCAN+rVV10": 0.277}, {"member": "O-ended RuO₂(100)", "note": "Its cell has 79 Å², with an electrode strained by up to 4%. The film is reconstructed at both faces, which can move a barrier by several tenths of an eV. It has doubts on spin.", "r²SCAN+rVV10": 0.189}, {"member": "RuAl(110)", "note": "Its cell has 79 Å², with an electrode strained by up to 3%. The film is reconstructed at the face that the polarisation points towards, which can move a barrier by several tenths of an eV.", "r²SCAN+rVV10": -0.003}, {"member": "Si-ended CoSi₂(001)", "note": "Its cell has 26 Å², with an electrode strained by up to 5%.", "r²SCAN+rVV10": -0.001}, {"member": "Ta-ended TaN(111)", "note": "Its cell has 79 Å², with an electrode strained by up to 3%. It has doubts on a distorted electrode.", "r²SCAN+rVV10": -0.057}, {"member": "Ti-ended TiN(111)", "note": "Its cell has 79 Å², with an electrode strained by up to 1%. The film is reconstructed at the face that the polarisation points towards, which can move a barrier by several tenths of an eV. It has doubts on spin.", "r²SCAN+rVV10": 0.042}, {"member": "W(110)", "note": "Its cell has 79 Å², with an electrode strained by up to 2%.", "r²SCAN+rVV10": -0.037}]}, {"quantity": "the field along the polarisation, in MV/cm", "methods_and_checks": ["Each is a shorted, periodic stack at 0 K, relaxed in r²SCAN+rVV10 in VASP from one domain, with interfaces that the learned potential PET-MAD proposed. The other methods are single points on that structure. The electrodes are strained onto the film, by amounts and in cells that can differ between members. An alloy is one ordered arrangement. A stack with an electrode of pure Fe, Co or Ni has collinear spin, and any other has no spin, even if it's magnetic. A barrier is the distance from the Fermi level to the film's band edge, extrapolated to its outermost cations along the straight line of the electrostatic potential at its middle's atoms, whose slope is the field. In a polar (001) fluorite that line is fitted with a tail from each face, which falls to 31% a plane, so its field is the one that the middle would have without the faces' distortions. A cubic electrode on a perovskite starts from one registry in both polarities, and otherwise each polarity has its own lowest interfaces. A change in their bonding can outweigh the imperfect screening, and reverse the sign. The barriers' changes on switching also miss our mark. Eight are a mean of 0.7 eV (130%) from measured ones, which is worse than guessing no change. SrRuO₃'s screening length on BaTiO₃ is 2.1 and 3.4 times two measured ones. An electrode twice as thick moved two stacks' changes by 0.05 eV (14 and 10%). Faces of nearly the same energy can have very different barriers, and the search can miss a lower one. Between HfO₂, Hf₀.₅Zr₀.₅O₂ and ZrO₂ on one electrode, beyond the usual shift between those films, 30% of the barriers differed by over 0.25 eV (14% of their mean), and the worst by 2.5 eV, which can reverse the change on switching. So such a difference may come from the face that was found, and not from the film or electrode."], "members": [{"member": "Mo(110)", "note": "Its cell has 79 Å², with an electrode strained by up to 3%. The film is reconstructed at the face that the polarisation points towards, which can move a barrier by several tenths of an eV.", "r²SCAN+rVV10": -0.53, "PBEsol": -0.48, "LDA": -0.48, "RPBE": -0.47, "TASK": -0.53}, {"member": "N-ended TiN(111)", "note": "Its cell has 79 Å², with an electrode strained by up to 1%. The film is reconstructed at the face that the polarisation points towards, which can move a barrier by several tenths of an eV. It has doubts on a distorted electrode.", "r²SCAN+rVV10": 7.37, "PBEsol": 6.94, "LDA": 6.81, "RPBE": 7.02}, {"member": "Ni(001)", "note": "Its cell has 53 Å², with an electrode strained by up to 3%.", "r²SCAN+rVV10": 2.11, "PBEsol": 2.04, "LDA": 1.98, "RPBE": 2.08}, {"member": "O-ended IrO₂(100)", "note": "Its cell has 79 Å², with an electrode strained by up to 5%. The film is reconstructed at both faces, which can move a barrier by several tenths of an eV.", "r²SCAN+rVV10": -9.04, "PBEsol": -8.28, "LDA": -8.35, "RPBE": -8.34, "TASK": -9.69}, {"member": "O-ended RuO₂(100)", "note": "Its cell has 79 Å², with an electrode strained by up to 4%. The film is reconstructed at both faces, which can move a barrier by several tenths of an eV. It has doubts on spin.", "r²SCAN+rVV10": -7.16, "PBEsol": -6.46, "LDA": -6.52, "RPBE": -6.52, "TASK": -7.82}, {"member": "RuAl(110)", "note": "Its cell has 79 Å², with an electrode strained by up to 3%. The film is reconstructed at the face that the polarisation points towards, which can move a barrier by several tenths of an eV.", "r²SCAN+rVV10": 0.17, "PBEsol": 0.17, "LDA": 0.2, "RPBE": 0.25, "TASK": 0.22}, {"member": "Si-ended CoSi₂(001)", "note": "Its cell has 26 Å², with an electrode strained by up to 5%.", "r²SCAN+rVV10": 0.04, "PBEsol": 0.14, "LDA": 0.17, "RPBE": 0.09, "TASK": 0.21}, {"member": "Ta-ended TaN(111)", "note": "Its cell has 79 Å², with an electrode strained by up to 3%. It has doubts on a distorted electrode.", "r²SCAN+rVV10": 3.49, "PBEsol": 3.13, "LDA": 3.15, "RPBE": 3.26, "TASK": 3.94}, {"member": "Ti-ended TiN(111)", "note": "Its cell has 79 Å², with an electrode strained by up to 1%. The film is reconstructed at the face that the polarisation points towards, which can move a barrier by several tenths of an eV. It has doubts on spin.", "r²SCAN+rVV10": -2.13, "PBEsol": -1.88, "LDA": -1.67, "RPBE": -1.89, "TASK": -2.73}, {"member": "W(110)", "note": "Its cell has 79 Å², with an electrode strained by up to 2%.", "r²SCAN+rVV10": 2.16, "PBEsol": 1.96, "LDA": 1.92, "RPBE": 2.02, "TASK": 2.35}], "agreement": {"margin": 0.3, "all methods": {"on_each_member's_sign": {"agree": 8, "disagree": 0, "too_close_to_tell": 2}, "on_each_pair's_order": {"agree": 43, "disagree": 0, "too_close_to_tell": 2}}, "PBEsol against r²SCAN+rVV10": {"on_each_member's_sign": {"agree": 8, "disagree": 0, "too_close_to_tell": 2}, "on_each_pair's_order": {"agree": 43, "disagree": 0, "too_close_to_tell": 2}, "mean_difference": 0.08, "mean_absolute_difference_as_percent_of_the_mean_size": 8.5, "mean_absolute_difference_in_changes_between_members_as_percent_of_their_mean_size": 8.3}, "LDA against r²SCAN+rVV10": {"on_each_member's_sign": {"agree": 8, "disagree": 0, "too_close_to_tell": 2}, "on_each_pair's_order": {"agree": 43, "disagree": 0, "too_close_to_tell": 2}, "mean_difference": 0.073, "mean_absolute_difference_as_percent_of_the_mean_size": 9.6, "mean_absolute_difference_in_changes_between_members_as_percent_of_their_mean_size": 8.9}, "RPBE against r²SCAN+rVV10": {"on_each_member's_sign": {"agree": 8, "disagree": 0, "too_close_to_tell": 2}, "on_each_pair's_order": {"agree": 43, "disagree": 0, "too_close_to_tell": 2}, "mean_difference": 0.102, "mean_absolute_difference_as_percent_of_the_mean_size": 7.4, "mean_absolute_difference_in_changes_between_members_as_percent_of_their_mean_size": 7.1}, "TASK against r²SCAN+rVV10": {"on_each_member's_sign": {"agree": 6, "disagree": 0, "too_close_to_tell": 2}, "on_each_pair's_order": {"agree": 27, "disagree": 0, "too_close_to_tell": 1}, "mean_difference": -0.131, "mean_absolute_difference_as_percent_of_the_mean_size": 11.2, "mean_absolute_difference_in_changes_between_members_as_percent_of_their_mean_size": 10.1}}}]}